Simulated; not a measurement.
{"formula": "Li2EuGeO4", "space_group": "I-42m", "property": "magnetic ordering temperature, exchange couplings and magnons", "method": {"name": "r²SCAN+U (U = 5.4 eV on Eu) linear response, with a classical Monte Carlo", "program": "The DFT code and UppASD 6.0.2", "known_error": "It gave 0.5 to 2.9 times the measured one, and came within a quarter for none."}, "notes": ["The spins are turned slightly, with all the electrons free to relax, and the energy is mapped on E = −Σ J e·e over pairs of unit vectors, so a positive J favours parallel spins.", "The Curie–Weiss temperature is much rougher than an ordering temperature, and can have the wrong sign where couplings compete.", "A coupling's neighbours are the number of such pairs that an atom of its first site has, on average.", "With the same couplings, quantum spins S would have mean-field and Curie–Weiss temperatures (S + 1)/S times as large as these classical ones.", "The model leaves out the spins' dipolar energy, which matters where they order at a few kelvin.", "With a U the couplings and magnons may still be too strong. Classical spins order too low, which can hide that in the temperature.", "The remaining notes are on the crystal's structure and ground state.", "r²SCAN can make the volume of a compound of divalent Eu 5% too small.", "r²SCAN puts europium's filled 4f states too high, so the real gap may be much wider than r²SCAN's.", "r²SCAN can choose the wrong magnetic order, or give one to a crystal that really has none."], "caution": "The crystal's structure or ground state is in some doubt; see the notes after the results.", "structure": {"cell": {"a": 5.243, "c": 6.777}, "sites": [["Li", "4d", 0, 0.5, 0.25], ["Eu", "2a", 0, 0, 0], ["Ge", "2b", 0, 0, 0.5], ["O", "8i", 0.1939, 0.1939, 0.3485]], "relaxed_in": "r²SCAN", "starting_structure": "a calculated one, made by putting other elements into a structure from the Materials Project or the Crystallography Open Database and relaxing it with the learned potential PET-OMat"}, "values": {"curie_temperature_K": 1.7, "mean_field_temperature_K": 2.2, "curie_weiss_temperature_K": 2.2, "model_keeps_the_order": true, "magnon_bandwidth_meV": 0.37, "spin_wave_stiffness_meV_Å2": 0.62, "exchange_stiffness_pJ_per_m": 0.02, "mean_spins_with_what_they_induce_μB": {"Eu": 7.0}, "chief_couplings": [{"pair": "Eu–Eu", "distance_Å": 5.02, "neighbours": 8, "J_meV": 0.08}, {"pair": "Eu–Eu", "distance_Å": 5.24, "neighbours": 4, "J_meV": -0.02}]}, "ground_state": {"method": "r²SCAN", "program": "dft", "energy_above_hull_meV_per_atom": 27, "magnetic_order": "ferromagnetic"}, "notes_on_the_results": {"notes": ["Europium's couplings are weak, so they can be sensitive to the PAW data, to the U, and to the orbitals on which that acts, which here are orthogonalised pseudo-atomic ones.", "In this calculation it is an insulator.", "All of one atom's couplings add up to: Eu +0.58 meV. The model fades them out between 7 and 14 Å, and each sum is of the faded ones, though the chief couplings are given whole.", "In the model this order is stable against every small turn, so no spiral, canting or other order lies lower.", "The magnons are from linear spin-wave theory without anisotropy. Their stiffness is the geometric mean of three principal values that run from 0.45 to 1.2 meV Å².", "The response is on a k-mesh of 216 points, with a smearing of 0.05 eV.", "The remaining notes are on the crystal's structure and ground state.", "Going by its formulas, the lowest mixture of competing phases holds more trivalent Eu than the crystal does. r²SCAN binds that ion too weakly, and so puts the crystal too low against that mixture."]}, "run_times": {"this_property": ["r²SCAN+U single point (8 atoms, 144 k-points, spin-polarised, light settings): 12 s on 4 vCPUs (Intel Xeon).", "r²SCAN+U single point with exchange couplings (8 atoms, 6×6×6 k-mesh, spin-polarised): 4.5 min on 4 vCPUs (Intel Xeon).", "UppASD, classical Heisenberg Monte Carlo temperature scan with the model's ground state and spin waves (1 spin and 68 couplings per cell, supercells of some thousands of spins): 77 s on 2 vCPUs (Intel Xeon).", "Together these used 21 vCPU-minutes."]}}